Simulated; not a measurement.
{"fragment": "AlH", "formula": "AlH", "face": "D0₂₃-ZrAl₃(110)", "about": "Part of a network of reactions for the thermal atomic layer deposition of ZrAl3 on itself. The slab was cut from the crystal at rev-vdW-DF2's lattice (a = 4.007, c = 17.296 Å), and is 8.6 Å thick, with its lowest 57% of atoms held and Al outermost. In rev-vdW-DF2 it had the lowest surface energy of 26 endings of 5 low-index faces that aren't polar, each in its smallest cell, at chemical potentials midway between those of the film's equilibria with its two neighbouring solids. In rev-vdW-DF2's tests of this slab with Cl, CO and an adatom, a finer k-mesh than the energies' moved an energy of adsorption by up to 0.03 eV (1.9%), a wider cell (where the site was the same) by 0.01 eV (0.7%), and more held layers by 0.05 eV (3.6%), where the percentages are of those energies' mean size. The film is taken to be this form of the crystal, though it may grow in another, or be amorphous.", "method": "Plane-wave PAW DFT. rev-vdW-DF2 made the structures and vibrations, from starts that learned potentials proposed, and r²SCAN+rVV10, optB88-vdW and RPBE are single points on those structures. optB88-vdW is close kin to rev-vdW-DF2, so their agreement shows little, and RPBE has no dispersion, so it binds large fragments too weakly. A star marks what is adsorbed. Each fragment is alone in its cell on a clean face, where a film that grows is crowded and rough. Energies are electronic, with no zero-point energy unless they say so. The slab is Al66Zr18, with its lowest 48 atoms held, in a cell of 1.47 nm² by 25 Å, with a dipole correction. Its k-mesh is 2×2 shifted for structures and 3×3 shifted for energies, which are extrapolated from a Gaussian smearing of 0.2 eV. Each energy had a search for lower electronic states. rev-vdW-DF2's also tested for a magnet, and the other methods have spin only where it found one. Free molecules and solids were relaxed in rev-vdW-DF2 too, in cells and meshes of their own, and each method has one cutoff for them and the slab. Atoms count as bonded within 1.22 times the sum of their covalent radii plus 0.1 Å, and hollows of different stacking aren't told apart. Wavenumbers are with the slab held still, so by the reduced mass the stretch of a bond to one of its atoms is too low, by up to about half where that atom is much the lighter.", "search": "The learned potential PET-MAD relaxed 32 starts, which were made by docking it at random sites. It then tried 16 changes to the lowest. Another learned potential relaxed 48 more starts. DFT relaxed 5 of the proposed structures.", "known_errors": ["Against 9 binding energies of H, O and small molecules on Ru, Rh and Ir, derived from measurements, the mean absolute error was 0.33 eV (29% of the mean size) in rev-vdW-DF2, 0.49 (43%) in r²SCAN+rVV10, 0.33 (29%) in optB88-vdW and 0.29 (25%) in RPBE. In rev-vdW-DF2, all of them were too strong. RPBE's error is mostly that of NH₃ and two alkanes, which it binds too weakly or not at all. In rev-vdW-DF2, 7 differences between them of over 0.2 eV (0.61 on average) were 25% off, and 100% had the right sign. So rev-vdW-DF2 missed our pass mark (0.2 eV and 25%, with differences under 50% off and 85% right in sign). Trends between faces are barely tested. No measured case had a halogen, a precursor or a large ligand, or was on Mo or a compound.", "In all 26 whole reactions that were checked against tabulated enthalpies (of metal halides, carbonyls and RuO₄), all four methods put the way from the gaseous precursor to the film too far uphill, by a mean 1.6 to 1.9 eV a molecule (47% to 57% of the mean size). Their spread doesn't show this error, and how it's shared among the steps is unknown.", "A random 75 early fragments were searched again, about three times as hard and from another seed. In rev-vdW-DF2 that found a state over 0.1 eV lower (3% of a mean formation energy) in 6 of them, by at most 0.8 eV. The larger ones among them had had about 50 to 65 starts on PET-MAD, where later ones have 112."], "first_starts_that_became_something_else_on_PET-MAD": {"Al* + H*": 13}, "formation_energy_eV": {"reaction": "Al(solid) + 0.5 H2(g) → AlH*", "rev-vdW-DF2": -0.05, "r²SCAN+rVV10": -0.09, "optB88-vdW": -0.09, "RPBE": 0.01, "range": "0.10 eV, of values near zero (0.04 eV without RPBE)", "signs": "too near zero to tell"}, "in_rev-vdW-DF2": {"bonded": "Al to 5 Al", "bonds_to_the_slab_Å": {"Al1–Al(s)": [2.55, 2.67, 2.67, 3.07, 3.07]}, "own_bonds_Å": {"Al1–H2": 1.59}, "bader_charge_e": 0.06, "bader_charges_e": {"Al1": 0.74, "H2": -0.68}, "work_function_eV": {"clean": 4.21, "with_it": 4.3}, "largest_move_of_a_slab_atom_Å": 0.49, "wavenumbers_cm-1": "103 185 252 351 356 1826", "poses_and_their_eV_above_it_on_the_structures_mesh": [["Al to 5 Al", 0.0], ["Al to 4 Al and 1 Zr", 0.07]], "structure_Å": "Al1 0.00 0.00 0.95; H2 0.48 -0.48 2.40; Al(s) 0.20 -0.20 -1.58; Al(s) -2.48 0.41 0.06; Al(s) -0.45 2.47 0.06; Al(s) 0.73 -2.71 -0.27; Al(s) 2.73 -0.68 -0.27"}, "run_times": ["a search for a fragment's poses with the learned potential PET-MAD (86 atoms): 192 s on 16 vCPUs (Intel Xeon).", "relaxations with a learned potential, and not DFT (86 atoms): 6 s on one shared H100.", "rev-vdW-DF2 relaxation of a slab, 6 runs (84 to 86 atoms): 34 to 423 s each on 16 vCPUs (AMD EPYC, Intel Xeon).", "rev-vdW-DF2 single point on a slab, with a search for lower electronic states, 4 runs (84 to 86 atoms): 63 to 272 s each on 16 vCPUs (AMD EPYC, Intel Xeon).", "r²SCAN+rVV10 single point on a slab, with a search for lower electronic states, 2 runs (84 to 86 atoms): 99 to 121 s each on 16 vCPUs (AMD EPYC, Intel Xeon).", "optB88-vdW single point on a slab, with a search for lower electronic states, 2 runs (84 to 86 atoms): 32 to 56 s each on 16 vCPUs (AMD EPYC).", "RPBE single point on a slab, with a search for lower electronic states, 2 runs (84 to 86 atoms): 31 to 38 s each on 16 vCPUs (AMD EPYC).", "rev-vdW-DF2 force constants of an adsorbate by finite differences in the DFT code (86 atoms): 175 s on 16 vCPUs (Intel Xeon)."]}